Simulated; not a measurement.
{"formula": "Tl2SeI2Br4", "space_group": "I4/m", "property": "relaxed structure and formation energy", "method": {"name": "r²SCAN+rVV10", "program": "our DFT code"}, "notes": ["A learned potential took the relaxation's first steps, and DFT finished it. No distortion of lower symmetry was looked for, except any that an order of spins or orbitals brings, so the crystal may be unstable against one.", "The values with spin–orbit coupling rest on a further run, with no atom moved. All the others leave it out. In our tests on six compounds, our DFT code and VASP differed by 0.01 eV per atom on average in the coupling's effect on the formation energy.", "The hull is built from a list of measured and predicted phases of these elements, in the same method. Most of those were relaxed by a learned potential and then loosely by DFT, which in a few left the potential's cell as it was.", "Without spin–orbit coupling, which lowers free atoms of Tl, Pb, Bi and Po, the cohesive energy is too high.", "Our list of phases has no other structure of this formula, so none was compared.", "Without spin–orbit coupling, the gap in r²SCAN+rVV10 of a halide of Tl or Pb is typically about 10% too narrow."], "structure": {"cell": {"a": 7.244, "c": 11.211}, "sites": [["Tl", "4d", 0, 0.5, 0.25], ["Se", "2a", 0, 0, 0], ["I", "4e", 0, 0, 0.2504], ["Br", "8h", 0.1969, 0.2974, 0]], "relaxed_in": "r²SCAN+rVV10", "before_relaxation": {"source": "a calculated one, made by putting other elements into a structure from the Materials Project or the Crystallography Open Database and relaxing it with the learned potential PET-OMat", "space_group": "I4/m", "cell": {"a": 7.57, "c": 11.263}, "sites": [["Tl", "4d", 0, 0.5, 0.25], ["Se", "2a", 0, 0, 0], ["I", "4e", 0, 0, 0.2515], ["Br", "8h", 0.1851, 0.2897, 0]]}}, "values": {"formation_energy_eV_per_atom": -0.473, "energy_above_hull_meV_per_atom": 20, "cohesive_energy_eV_per_atom": 2.28, "band_gap_eV": 1.53, "gap_is_direct": false, "least_direct_gap_eV": 1.76, "density_g_per_cm3": 5.99, "volume_Å3_per_atom": 32.68, "magnetic_order": "none", "formation_energy_with_spin_orbit_eV_per_atom": -0.432, "band_gap_with_spin_orbit_eV": 1.44, "least_direct_gap_with_spin_orbit_eV": 1.63, "dimensions_of_bonding": 3, "is_polar": false, "nearest_neighbours_Å": {"Se–Br": 2.58, "Se–I": 2.81, "Tl–Br": 3.47}, "neighbours": {"Tl": "8 Br (4 at 3.47 and 4 at 4.16 Å) and 4 I at 3.62 Å", "Se": "4 Br at 2.58 Å and 2 I at 2.81 Å [SeBr₄I₂ octahedron]", "I": "1 Se at 2.81 Å and 4 Tl at 3.62 Å", "Br": "1 Se at 2.58 Å and 4 Tl (2 at 3.47 and 2 at 4.16 Å)"}, "shortest_distances_of_other_pairs_Å": {"Tl–Se": 4.58}, "lowest_mixture_of_other_formulas": [{"formula": "Tl2Br3", "space_group": "C2/c", "share_of_atoms": 0.37, "formation_energy_eV_per_atom": -0.826, "structure_is_from": "the Materials Project"}, {"formula": "Tl2SeBr6", "space_group": "P4/mnc", "share_of_atoms": 0.333, "formation_energy_eV_per_atom": -0.554, "structure_is_by_analogy": true}, {"formula": "SeI3", "space_group": "C2/m", "share_of_atoms": 0.296, "formation_energy_eV_per_atom": -0.006, "structure_is_from": "OQMD"}], "energy_above_that_mixture_meV_per_atom": 20}, "notes_on_the_results": {"notes": ["Through its 4 I and 8 Br, Tl shares faces with 6 Tl and 4 Se, and corners with 12 Tl. Through its 2 I and 4 Br, Se shares faces with 8 Tl.", "The formation energy is relative to hcp Tl, trigonal Se, solid I₂ and solid Br₂.", "No moments survive from a start with parallel spins.", "The band gap is indirect, from a point near k = (0.5, 0.5, 0.2) to the zone-boundary point k = (0.5, 0, 0.5). The least direct gap lies at the zone-boundary point k = (0.5, 0, 0.5). Here k is in the reciprocal axes of the conventional cell."], "on_the_method": {"known_error": "On compounds with a large volume per atom in our tests, it missed measured formation enthalpies by 0.06 eV per atom and volumes by 1.7% on average. Its competing phases and elements may have used any of our builds. Put on one zero, their energies agreed within 0.13 meV per atom in nine of ten, but about one magnetic run in fifty ended in another state."}}, "run_times": {"relaxation_and_ground_state": ["Our DFT code, r²SCAN+rVV10 single point, 2 runs (9 atoms): 7 s (3×3×3 k-mesh) and 10 s (32 k-points, spin-polarised) on 4 vCPUs (Intel Xeon).", "Our DFT code, r²SCAN+rVV10 relaxation (9 atoms, 32 k-points, 6 steps): 22 s on 4 vCPUs (Intel Xeon).", "Our DFT code, r²SCAN+rVV10 relaxation (9 atoms, 5×5×5 k-mesh, 2 steps): 4 s on 16 vCPUs (AMD EPYC).", "Our DFT code, r²SCAN+rVV10 single point with band energies (9 atoms, 32 k-points, bands at 54 k-points): 6 s on 16 vCPUs (Intel Xeon).", "Our DFT code, r²SCAN+rVV10 single point with band energies (9 atoms, 32 k-points, bands at 35 k-points): 22 s on 4 vCPUs (Intel Xeon).", "Our DFT code, r²SCAN+rVV10+SOC single point with band energies (9 atoms, 3×3×3 k-mesh, bands at 10 k-points): 7 s on 16 vCPUs (Intel Xeon).", "Together these used 8.6 vCPU-minutes."]}}